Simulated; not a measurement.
{"formula": "LaAu4Cd2", "space_group": "I4/mmm", "property": "orbital make-up of the electronic states", "method": {"name": "r²SCAN, with Löwdin's projections of the states", "program": "our DFT code", "known_error": "In our tests on 61 crystals, our DFT code and VASP agreed within 0.05 eV on a centre and 1 point on a share nine times in ten, but another choice of orbitals often changes a share by 10 to 60% of itself, and typically moves a centre by 0.1 eV, or by 0.3 for an early metal's d and 0.7 for a metal's p."}, "notes": ["Our DFT code projects the states on free atoms' orbitals, made orthogonal by Löwdin's method, and our own script averages over energy, so counts and shares are approximate.", "A shell's centre is the mean energy of the middle 80% of its filled states, over all its element's atoms, and its marks are the means around their 10% and 90% points. Its count includes its share of the bonds, so a formally empty shell has one too.", "In our tests against measurement (in arXiv:1505.05245 and arXiv:2007.11150), r²SCAN put the d states of Zn and Cd 1.6 to 3.2 eV too high.", "Energies are from the Fermi level, and states are counted down to −12 eV, or −17 for La 5d and Cd 4d. A shell may have gaps between its marks, so its centre is a mean and needn't be a level. Weight in a distant band can pull a mark far out, and the centre too.", "Densities of states are of both spins, and are converged to about 5%, except beside narrow peaks and in dips. Those at the Fermi level are averaged over about 0.1 eV, so beside a steep edge they take in its tail.", "The d shell of La is wide enough to take in part of the neighbours' states, so its weight in the filled states and at the Fermi level can be too high.", "The f shell of La is empty in the free atom, so its count is mixed in from other states, and its weight in the filled states and at the Fermi level depends much on the projection.", "These states are calculated without spin–orbit coupling, which would split Au 5d."], "caution": "Some of these results are doubtful; see the notes after them.", "structure": {"cell": {"a": 7.217, "c": 5.592}, "sites": [["La", "2a", 0, 0, 0], ["Au", "8h", 0.3053, 0.3053, 0], ["Cd", "4d", 0, 0.5, 0.25]], "relaxed_in": "r²SCAN", "starting_structure": "a calculated one, made by putting other elements into a structure from the Materials Project or the Crystallography Open Database and relaxing it with the learned potential PET-OMat"}, "values": {"filled_shells": {"La 5d": {"electrons_per_atom": 2.4, "centre_eV": -2.96, "lower_mark_eV": -6.2, "upper_mark_eV": -0.3}, "La 4f": {"electrons_per_atom": 0.2, "centre_eV": -2.42, "lower_mark_eV": -5.5, "upper_mark_eV": -0.2}, "Au 5d": {"electrons_per_atom": 9.7, "centre_eV": -4.66, "lower_mark_eV": -5.9, "upper_mark_eV": -3.3}, "Cd 4d": {"electrons_per_atom": 10.0, "centre_eV": -9.34, "lower_mark_eV": -9.9, "upper_mark_eV": -8.6}}, "states_at_the_fermi_level_per_eV_per_atom": 0.41, "mean_states_per_eV_per_atom_in_ranges_from_the_fermi_level": {"−1.5 to 0 eV": 0.33, "−0.3 to 0 eV": 0.39, "0 to 0.3 eV": 0.39, "0 to 1.5 eV": 0.34}, "shares_at_the_fermi_level_percent": {"La 5d": 33, "Au 5d": 8, "La 4f": 5, "the rest": 54}, "states_at_the_fermi_level_per_eV_per_atom_of_its_element": {"La 5d": 0.96, "La 4f": 0.13, "Au 5d": 0.055, "Cd 4d": 0.006}}, "ground_state": {"method": "r²SCAN", "program": "our DFT code", "energy_above_hull_meV_per_atom": 0, "magnetic_order": "none"}, "notes_on_the_results": {"notes": ["Within 1.5 eV of the Fermi level the density of states, per eV and atom and averaged over about 0.1 eV, is highest (0.42) at the upper end of that range. Within 1.5 eV of the Fermi level it is lowest (0.26) at −0.85 eV.", "The rest of the states lies in shells that aren't named, such as most elements' outer s, or in no orbital, as between the atoms. At the Fermi level it is so large that the named shells are a poor description. Most metals' empty p shells aren't projected on, so their neighbours' counts and shares take in part of that weight."]}, "run_times": {"this_property": ["Our DFT code, r²SCAN single point with density of states (7 atoms, 8×8×8 k-mesh, 15×15×15 k-mesh for the density of states): 24 s on 16 vCPUs (Intel Xeon)."]}}